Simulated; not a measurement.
{"formula": "CsNiHfS3", "space_group": "Cmcm", "property": "Bader charges", "method": {"name": "r²SCAN, with Bader's analysis of the density", "program": "our DFT code", "known_error": "In our tests on over 100 crystals, our DFT code's and VASP's mean charges of an element differed by 0.01 e in the median, and by about 0.3 e at most, in perchlorates, where our DFT code's match a calculation with all the electrons."}, "notes": ["Sites are numbered by element in the order of the structure's list, and are given only where an element's atoms differ by 0.05 e or more.", "A Bader charge is not an oxidation state: in a salt it's usually smaller, and in an alloy it also counts how the atoms share the space.", "Our own script averages the atoms' charges, and gives any maximum of the density on a bond between two like atoms of a non-metal or metalloid to those atoms.", "Electrons between the atoms, as in an electride, count as an atom's unless the density has a maximum there.", "The values leave out spin–orbit coupling.", "The remaining notes are on the crystal's structure and ground state.", "Without a U, r²SCAN can turn an insulating sulfide or selenide with moments into a metal, as r²SCAN did GaV₄S₈ in our tests, though most such metals had no gap in HSE06 either.", "r²SCAN can give a metal moments that are too large, or that the real one lacks, and can choose the wrong order."], "caution": "The crystal's structure or ground state is in some doubt; see the notes after the results.", "values": {"mean_charges_e": {"Cs": 0.82, "Ni": 0.48, "Hf": 2.19, "S": -1.16}, "charges_of_unlike_sites_e": {"S1": -1.12, "S2": -1.18}, "mean_basin_volumes_Å3": {"Cs": 34.5, "Ni": 12.4, "Hf": 12.3, "S": 27.2}}, "structure": {"cell": {"a": 3.704, "b": 15.505, "c": 9.8}, "sites": [["Cs", "4c", 0, 0.2596, 0.25], ["Ni", "4c", 0, 0.5348, 0.25], ["Hf", "4a", 0, 0, 0], ["S", "4c", 0, 0.9494, 0.25], ["S", "8f", 0, 0.3901, 0.5522]], "relaxed_in": "r²SCAN", "starting_structure": "a calculated one from the Open Quantum Materials Database"}, "ground_state": {"method": "r²SCAN", "program": "our DFT code", "energy_above_hull_meV_per_atom": 12, "magnetic_order": "ferromagnetic", "kind_of_order_is_decided_in_this_method": false}, "notes_on_the_results": {"notes": ["The remaining notes are on the crystal's structure and ground state.", "The crystal lies 12 meV per atom above another structure of this formula, one from Alexandria in space group P-1.", "The magnetic order is undecided, since an order that lay near or below parallel spins in rougher runs has no final run on this structure.", "A distortion to a lower symmetry shifts atoms by up to 0.09 Å, which is averaged out in the structure that is given."]}, "run_times": {"this_property": ["Our DFT code, r²SCAN single point with Bader charges (48 atoms, 120 k-points, spin-polarised): 9.6 min on 16 vCPUs (AMD EPYC)."]}}